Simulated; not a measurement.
{"material": "amorphous Hf₆₇Al₃₃ oxide", "family": "amorphous high-κ oxides", "design": {"base": "Hf", "second": "Al", "second_percent": 33, "third": null, "third_percent": 0, "fourth": null, "fourth_percent": 0, "nitrogen": 0}, "nominal_atomic_percent": {"Al": 11.64, "Hf": 23.63, "O": 64.73}, "method": "One cell of this glass, which learned potentials quenched from the melt and DFT then relaxed. One cell's values scatter about the glass's. Springs kept the hot anions from pairing. So fast a quench leaves more disorder than a real glass has, and the composition may really crystallise or unmix. VASP then calculated the cells in r²SCAN+rVV10 at one k-point, without spin. A cell counts as relaxed if no force is over 0.15 eV/Å. A learned potential proposes how the ions follow a strain or a field, and directions in which it slides are pinned. That can leave one cell's modulus a fifth too high. The moduli are Voigt's averages, an upper bound. Neighbours are counted within 1.32 times the cation's usual distance to its three nearest anions, and their means are over the cations. The mean bond length averages each kind of bond's median. The formation energy is from the elements' crystals and molecules, whose runs had their own cutoff and k-meshes, with no correction. The electrons' responses are plain r²SCAN's. The spectrum is of independent electrons on a finer mesh, with the empty bands raised by HSE06's shift. Tauc's line is fitted where α is 30,000 to 200,000 per cm, and no gap is given where it ends well below the cells' lowest transitions. The index is at 633 nm, from ε∞ in a finite field, with that spectrum's dispersion.", "check_against_measurements": {"summary": "Against measurements on dense films and bulk glasses of oxides and oxynitrides, this method's mean error, and its root-mean-square error in a change, were: density 1% low and 5% (45 cases); Young's modulus 18% low and 21% (29 cases); index 1% high and 3% (34 cases); dielectric constant κ 3% low and 37% (76 cases); Tauc gap 13% low and 23% (31 cases, and 1 with no value). Over amorphous materials of all sorts, they were 1% high and 2% for 50 bond lengths, and 1% high and 13% for 53 coordination numbers. No formation energy or thermal conductivity was compared.", "properties": {"density": {"bar": "met", "least_change_taken_as_resolved": "12%"}, "Young's modulus": {"bar": "missed, with an error in a change of 21% (23% among films), against a bar of 11% and 64% for predicting no change", "least_change_taken_as_resolved": "26%"}, "refractive index": {"bar": "missed, with an error in a change of 4.1% among films, against a bar of 3.5% and 19% for predicting no change", "least_change_taken_as_resolved": "7%"}, "dielectric constant κ": {"bar": "missed, with an error in a change of 37% (45% among films), against a bar of 15% and 90% for predicting no change", "least_change_taken_as_resolved": "57%"}, "Tauc gap": {"bar": "missed, with an error in a change of 23%, against a bar of 9% and 39% for predicting no change", "least_change_taken_as_resolved": "26%"}, "mean bond length": {"bar": "missed, with an error in a change of 2.7% among films, against a bar of 2% and 22% for predicting no change", "least_change_taken_as_resolved": "4%"}, "mean coordination number": {"bar": "missed, with an error in a change of 13% (15% among films), against a bar of 10% and 69% for predicting no change", "least_change_taken_as_resolved": "17%"}}}, "atoms_in_the_cell": {"Al": 12, "Hf": 24, "O": 66}, "density_g_per_cm3": 7.612, "mean_coordination": 5.694, "mean_bond_length_angstrom": 2.019, "formation_energy_ev_per_atom": -3.55, "failures": ["It gave no elastic constants. They came out unstable, which this method's noise can cause."], "structure_from_the_learned_potential": {"cubic_cell_side_angstrom": 10.769, "positions_angstrom": {"Al": [[4.075, 2.865, 7.734], [1.868, 4.767, 8.348], [0.316, 4.057, 3.251], [6.768, 3.751, 6.998], [10.667, 7.765, 5.768], [9.361, 0.216, 8.877], [2.536, 5.865, 5.936], [2.374, 9.612, 2.853], [1.477, 1.581, 8.876], [3.494, 4.958, 3.27], [2.134, 2.902, 5.24], [10.414, 5.2, 6.176]], "Hf": [[9.329, 3.689, 8.755], [8.371, 9.347, 3.931], [10.763, 0.333, 5.341], [1.664, 9.486, 8.332], [9.271, 5.692, 0.746], [1.997, 6.845, 0.631], [10.361, 7.169, 8.928], [3.272, 10.661, 5.631], [4.007, 4.512, 0.037], [7.215, 8.567, 9.681], [0.782, 3.481, 0.387], [7.341, 7.239, 6.678], [6.967, 7.47, 2.001], [6.674, 2.27, 10.128], [5.534, 2.57, 4.612], [5.849, 0.004, 1.803], [7.375, 0.298, 6.543], [4.784, 10.729, 8.617], [5.023, 7.698, 4.329], [8.496, 1.794, 2.848], [2.826, 0.831, 0.653], [4.419, 7.401, 8.364], [10.192, 9.374, 1.157], [8.085, 5.192, 4.286]], "O": [[0.57, 2.178, 5.315], [10.029, 4.733, 4.436], [0.379, 0.21, 8.766], [5.186, 6.843, 2.52], [0.966, 6.43, 5.424], [2.938, 2.88, 0.824], [5.185, 0.137, 6.54], [2.802, 1.644, 7.612], [5.324, 1.949, 8.615], [6.744, 9.253, 0.807], [7.706, 7.017, 0.174], [9.267, 6.654, 5.948], [3.849, 6.529, 10.205], [7.075, 5.235, 6.092], [5.171, 8.965, 9.495], [6.378, 6.971, 8.502], [0.712, 3.209, 8.848], [3.526, 9.254, 7.557], [3.792, 10.53, 2.095], [5.294, 7.523, 6.333], [1.558, 8.003, 9.655], [2.919, 6.288, 7.591], [0.347, 5.628, 7.825], [9.363, 3.937, 6.836], [0.312, 8.314, 7.377], [1.489, 10.404, 6.502], [8.691, 1.775, 9.372], [1.253, 10.251, 1.413], [9.191, 5.62, 9.451], [9.238, 9.689, 10.173], [8.615, 7.994, 8.233], [7.207, 7.119, 4.289], [3.645, 9.158, 4.348], [4.837, 3.899, 3.43], [5.028, 3.618, 6.489], [7.533, 3.324, 3.828], [10.308, 2.639, 2.515], [7.032, 10.492, 8.535], [8.696, 0.57, 4.618], [3.554, 1.827, 4.973], [7.528, 9.169, 5.829], [7.261, 3.737, 8.669], [9.014, 8.136, 2.399], [1.65, 10.696, 4.083], [10.539, 7.298, 0.337], [2.067, 7.987, 2.205], [9.327, 0.255, 7.077], [10.233, 9.084, 4.75], [7.995, 5.573, 2.292], [7.059, 2.223, 6.145], [2.164, 4.176, 6.483], [7.319, 1.499, 1.204], [3.62, 6.153, 4.593], [5.05, 0.813, 0.045], [6.199, 1.035, 3.519], [3.443, 3.985, 8.915], [1.063, 1.579, 10.687], [5.803, 3.817, 0.186], [9.577, 3.748, 0.163], [6.37, 9.188, 3.229], [3.093, 5.404, 1.64], [0.339, 5.097, 1.788], [2.854, 0.063, 9.57], [9.134, 10.613, 2.328], [2.011, 3.988, 3.8], [1.553, 5.122, 10.196]]}}, "structure_relaxed_by_dft": {"cubic_cell_side_angstrom": 10.73, "positions_angstrom": {"Al": [[4.071, 2.864, 7.699], [1.865, 4.745, 8.316], [0.333, 4.055, 3.219], [6.776, 3.748, 6.97], [10.635, 7.732, 5.723], [9.309, 0.198, 8.846], [2.538, 5.834, 5.923], [2.356, 9.579, 2.866], [1.486, 1.549, 8.852], [3.506, 4.966, 3.252], [2.134, 2.895, 5.193], [10.37, 5.17, 6.129]], "Hf": [[9.318, 3.685, 8.701], [8.337, 9.315, 3.905], [10.703, 0.351, 5.33], [1.646, 9.448, 8.305], [9.219, 5.66, 0.739], [1.958, 6.806, 0.645], [10.33, 7.134, 8.894], [3.243, 10.625, 5.631], [4.01, 4.512, 0.042], [7.187, 8.535, 9.647], [0.785, 3.46, 0.378], [7.308, 7.217, 6.657], [6.927, 7.425, 1.99], [6.676, 2.267, 10.089], [5.526, 2.564, 4.596], [5.831, 10.727, 1.796], [7.338, 0.295, 6.512], [4.749, 10.717, 8.598], [5.009, 7.681, 4.319], [8.467, 1.789, 2.832], [2.817, 0.834, 0.675], [4.399, 7.393, 8.334], [10.173, 9.316, 1.163], [8.059, 5.177, 4.28]], "O": [[0.565, 2.197, 5.309], [10.003, 4.722, 4.393], [0.364, 0.197, 8.756], [5.141, 6.804, 2.516], [0.969, 6.388, 5.399], [2.92, 2.888, 0.824], [5.175, 0.142, 6.511], [2.844, 1.586, 7.613], [5.328, 1.957, 8.574], [6.718, 9.21, 0.807], [7.669, 6.976, 0.164], [9.227, 6.629, 5.899], [3.835, 6.509, 10.172], [7.02, 5.237, 6.063], [5.146, 8.945, 9.461], [6.351, 6.941, 8.482], [0.728, 3.177, 8.803], [3.504, 9.238, 7.52], [3.787, 10.47, 2.099], [5.262, 7.51, 6.325], [1.546, 7.965, 9.625], [2.887, 6.268, 7.579], [0.32, 5.559, 7.783], [9.261, 3.936, 6.768], [0.325, 8.253, 7.336], [1.458, 10.383, 6.494], [8.673, 1.77, 9.329], [1.253, 10.241, 1.429], [9.155, 5.598, 9.409], [9.208, 9.634, 10.143], [8.59, 7.961, 8.197], [7.163, 7.095, 4.268], [3.604, 9.113, 4.345], [4.838, 3.898, 3.409], [5.026, 3.615, 6.46], [7.514, 3.311, 3.818], [10.29, 2.632, 2.494], [7.031, 10.464, 8.518], [8.659, 0.575, 4.599], [3.547, 1.824, 4.952], [7.498, 9.132, 5.803], [7.252, 3.737, 8.644], [8.974, 8.09, 2.39], [1.645, 10.685, 4.08], [10.484, 7.272, 0.336], [1.968, 7.968, 2.217], [9.298, 0.239, 7.048], [10.199, 9.062, 4.724], [7.959, 5.547, 2.291], [7.042, 2.22, 6.12], [2.198, 4.138, 6.466], [7.299, 1.488, 1.197], [3.618, 6.132, 4.591], [5.031, 0.821, 0.041], [6.198, 1.016, 3.517], [3.435, 3.965, 8.893], [1.063, 1.561, 10.65], [5.806, 3.817, 0.191], [9.53, 3.72, 0.155], [6.328, 9.147, 3.221], [3.068, 5.392, 1.632], [0.348, 5.096, 1.758], [2.833, 0.04, 9.561], [9.102, 10.568, 2.312], [2.023, 3.982, 3.768], [1.519, 5.121, 10.134]]}}, "run_times": ["melt and quench on the learned potential PET-MAD-S 1.6 (with VASP's single points, to correct its pressure), 6 runs (102 atoms): 4,444 to 5,079 s each on 4 vCPUs (AMD EPYC).", "r²SCAN+rVV10 relaxation in VASP, 6 runs (102 atoms): 190 to 485 s each on 16 vCPUs (AMD EPYC, Intel Xeon).", "r²SCAN response to a field in VASP, 4 runs (102 atoms): 680 to 2,172 s each on 16 vCPUs (AMD EPYC, Intel Xeon).", "r²SCAN+rVV10 force constants in VASP, 4 runs (102 atoms): 431 to 761 s each on 16 vCPUs (AMD EPYC).", "r²SCAN+rVV10 elastic constants in VASP, 5 runs (102 atoms): 866 to 2,254 s each on 16 vCPUs (AMD EPYC, Intel Xeon).", "HSE06 levels in VASP, 4 runs (102 atoms): 138 to 263 s each on 16 vCPUs (AMD EPYC, Intel Xeon).", "r²SCAN optical spectrum in VASP, 4 runs (102 atoms): 294 to 1,112 s each on 16 vCPUs (AMD EPYC).", "r²SCAN+rVV10 elastic constants in VASP, with no result: 1,094 s on 16 vCPUs (AMD EPYC)."]}